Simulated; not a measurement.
{"formula": "InPF6", "space_group": "R-3m", "property": "electronic permittivity and Born charges", "method": {"name": "HSE06 perturbation theory, with the ions held, on the structure from r²SCAN", "program": "dft", "known_error": "In our tests of HSE06 on 19 crystals without moments, the electronic permittivity was typically 2% from the measured one, and at worst 35% too low."}, "notes": ["The indices and the reflectance, at normal incidence, hold well below the gap and above the vibrations, and the polarisability is by Clausius and Mossotti's relation. A single permittivity is a mean over directions, and the single index and the reflectance follow from the mean electronic permittivity. The principal indices are listed lowest first, and the birefringence is their spread.", "Tensors have x along a and y in the plane of a and b, and a Born tensor is that of the atom at its site's listed position, with a row for each direction of the field.", "The structure's stability wasn't tested in HSE06.", "The remaining notes are on the crystal's structure and ground state.", "The gap of a halide in r²SCAN is typically 25 to 35% too narrow, by our tests."], "structure": {"cell": {"a": 5.368, "c": 14.434}, "sites": [["In", "3a", 0, 0, 0], ["P", "3b", 0, 0, 0.5], ["F", "18h", 0.1422, 0.8578, 0.4353]], "relaxed_in": "r²SCAN", "starting_structure": "a calculated one, made by putting other elements into a structure from the Materials Project or the Crystallography Open Database and relaxing it with the learned potential PET-OMat"}, "values": {"electronic_permittivity": 2.25, "refractive_index": 1.5, "principal_refractive_indices": [1.498, 1.498, 1.505], "birefringence": 0.007, "reflectance_below_the_gap": 0.04, "electronic_polarisability_Å3_per_formula_unit": 8.44, "electronic_permittivity_tensor": [[2.24, 0, 0], [0, 2.24, 0], [0, 0, 2.26]], "born_charges_e": [{"site": "In", "mean": 1.7, "tensor": [[1.8, 0, 0], [0, 1.8, 0], [0, 0, 1.48]]}, {"site": "P", "mean": 4.04, "tensor": [[3.86, 0, 0], [0, 3.86, 0], [0, 0, 4.39]]}, {"site": "F", "mean": -0.96, "tensor": [[-0.97, 0.04, 0.3], [0.04, -0.92, -0.17], [0.31, -0.18, -0.98]]}]}, "ground_state": {"method": "r²SCAN", "program": "dft", "energy_above_hull_meV_per_atom": 34, "magnetic_order": "none"}, "run_times": {"this_property": ["HSE06 single point (8 atoms, 25 k-points): 5 s on 16 vCPUs (AMD EPYC).", "HSE06 DFPT permittivity and Born charges with their ground state (8 atoms, 25 k-points, further k-points of its own for the field's response): 21 s on 16 vCPUs (AMD EPYC).", "Together these used 6.9 vCPU-minutes."]}}